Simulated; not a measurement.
{"formula": "CsMgI3", "space_group": "P6_3/mmc", "property": "lattice thermal conductivity", "of": {"temperature_K": 300}, "method": {"name": "the phonons' Boltzmann equation with three-phonon, four-phonon and isotope scattering, and wave-like tunnelling between branches, on forces from r²SCAN+rVV10", "program": "The DFT code, phono3py 4.13 and FourPhonon 1.3, with our own scripts for the force constants", "known_error": "In our tests near 300 K, some in PBEsol, crystals that were too anharmonic for this method or had imaginary modes came out at 0.3 to 4 times the measured value."}, "notes": ["The crystal is taken as perfectly ordered, and any mixing of its elements on one kind of site, as in a solid solution, would usually lower the conductivity, and greatly if their masses differ widely.", "Wavevectors q are in the reciprocal axes of the conventional cell.", "The values leave out spin–orbit coupling.", "The remaining notes are on the crystal's structure and ground state.", "The gap of a halide in r²SCAN+rVV10 is typically 25 to 35% too narrow, by our tests."], "caution": "Some of these results are doubtful; see the notes after them.", "values": {"conductivity_W_per_m_K": null}, "structure": {"cell": {"a": 8.164, "c": 6.942}, "sites": [["Cs", "2c", "1/3", "2/3", 0.25], ["Mg", "2a", 0, 0, 0], ["I", "6h", 0.8347, 0.6694, 0.25]], "relaxed_in": "r²SCAN+rVV10", "starting_structure": "a calculated one from the Materials Project"}, "ground_state": {"method": "r²SCAN+rVV10", "program": "dft", "energy_above_hull_meV_per_atom": 0, "magnetic_order": "none"}, "notes_on_the_results": {"notes": ["The conductivity isn't settled, since at 300 K the calculated widths of its phonons are on average 13.0% of their frequencies, and we trust this perturbation theory only up to 8%. The fitted force constants give no imaginary phonon.", "The solution itself came to 0.44 W/(m K), as a mean over directions. That and the figures below may be far off, and count as no values. In our tests, crystals that were too anharmonic mostly came out at 0.4 to 0.9 times their measured conductivities, but CuI at 4 times. The force constants were fitted to the forces in 68 randomly displaced supercells, with Born charges found by perturbation theory with r²SCAN.", "By direction, the solution came to 0.23 W/(m K) in the plane of a and b, and 0.86 along c.", "The heat capacity is 1.01 MJ/(m³ K). In displacements as large as classical thermal motion's, the cubic forces are 25% of the harmonic ones. The strongest bonds set that figure, which says little of a loosely held atom. Over all the modes, most of which carry little heat, the phonons' widths are on average 13.0% of their frequencies. Four-phonon collisions make 19% of the scattering of those that carry the heat.", "Half of the heat is carried by phonons below 41 cm⁻¹, and nine tenths below 179, in a spectrum that reaches 275 and whose widest gap runs from 118 to 160. Half is carried by free paths of over 3.1 nm, in modes that hold 4.0% of the heat capacity. Half is carried by phonons that are faster than 1.8 km/s, and half by those that live longer than 1.9 ps. These medians follow whichever modes still carry the heat, so more scattering can raise them. Those figures are of the mean over directions. In the worst one, half of the heat is carried by modes that hold 0.42% of the heat capacity, and the carriers' velocities have a median component that way of 1.1 km/s, and their lifetimes a median of 4.0 ps. In the best, those are 3.6%, 1.8 km/s and 1.8 ps.", "By frequency, in steps of 20 cm⁻¹ from zero, the shares of the heat are 31, 18, 14, 18, 6, 1, 0, 0, 2 and 5%, with 5% above 200. By branch, counted from the lowest at each wavevector, the first 6 carry 19, 13, 11, 2, 1 and 3%, and the other 24 together 51%.", "These are the 8 modes with the largest shares of the heat on this mesh of 891 wavevectors, each with its number of equivalent wavevectors, its frequency, speed and lifetime, and their joint share: branch 3 at q = (1/9, 0, 0), ×6, 13 cm⁻¹, 2.5 km/s, 12 ps, 3.0%; branch 3 at q = (1/9, 0, 1/11), ×12, 14 cm⁻¹, 2.0 km/s, 8.9 ps, 2.3%; branch 2 at q = (1/9, 0, 0), ×6, 7 cm⁻¹, 1.4 km/s, 30 ps, 2.2%; branch 1 at q = (1/9, 1/9, 1/11), ×12, 13 cm⁻¹, 2.5 km/s, 5.8 ps, 2.0%; branch 1 at q = (2/9, 1/9, 1/11), ×24, 13 cm⁻¹, 2.6 km/s, 3.0 ps, 1.9%; branch 1 at q = (1/3, 2/9, 1/11), ×24, 14 cm⁻¹, 2.9 km/s, 2.2 ps, 1.8%; branch 1 at q = (2/9, 0, 1/11), ×12, 13 cm⁻¹, 2.6 km/s, 5.0 ps, 1.6%; branch 1 at q = (1/3, 1/9, 1/11), ×24, 14 cm⁻¹, 2.8 km/s, 2.4 ps, 1.6%. The modes nearest Γ also stand for the longer waves that the mesh misses, so their shares, and those of the lowest frequencies, depend on the mesh. The four-phonon rates are sampled at random, so the lifetime and share of a mode that is scattered mostly that way can be far off.", "It would be 24% higher without four-phonon scattering, the same with one isotope of each element, and 3% lower by relaxation times, which treat every collision as resisting the flow. Tunnelling between modes gives 21% of it, or 0.09 W/(m K), which is left out of the shares of the heat above. Our own correction for the longest sound waves, which phono3py's mesh samples poorly, gives 4% of the conductivity. In grains of 100 nm, whose walls scatter every phonon, it is 0.42 W/(m K), or 95% as much. That includes 0.09 W/(m K) of tunnelling, which was calculated again with the walls' scattering added to the modes' widths. Of the heat in those grains, tunnelling aside, half is carried below 47 cm⁻¹ and nine tenths below 181, and the lowest three branches carry 41%. With tunnelling, the conductivity within such a grain is 0.22 W/(m K) along a, 0.22 along b and 0.83 along c. Tunnelling isn't calculated again for the mean values without four-phonon scattering and with one isotope of each element, but is held at 0.09 W/(m K).", "By the fitted force constants, the lowest optical mode at Γ is 21 cm⁻¹, moving the atoms mostly perpendicular to c, with 100% of its kinetic energy on I; and the lowest mode of the waves that double the cell, at M, is 6 cm⁻¹, moving the atoms mostly along c, with 92% of its kinetic energy on I. Under 40 cm⁻¹ the fit can be off by tens of cm⁻¹, and can hide a weak instability. A mode can be low because its atoms are heavy, so these shares needn't show which atom is held most loosely.", "At 300 K its phonons are strongly damped. Heat then also shifts their frequencies, which is left out, and can change the value by a third or more.", "In its harmonic spectrum, by frozen waves, a mode at Γ or on the zone's boundary is too soft, beside the calculation's noise, to be sure of its frequency or that it's real.", "The remaining notes are on the crystal's structure and ground state.", "Learned potentials relaxed some other structures of this formula and put them higher, and DFT didn't calculate them, so one may still be lower."]}, "run_times": {"this_property": ["Drawing of randomly displaced supercells: 1 s on 4 vCPUs (AMD EPYC).", "r²SCAN+rVV10 single point, 56 runs: from 7 s (50 atoms, 2 k-points) to 26 s (50 atoms, 2×2×2 k-mesh) on 16 vCPUs (AMD EPYC), summing to 13 min.", "r²SCAN+rVV10 single point, 16 runs: from 14 s (30 atoms, 2 k-points) to 29 s (40 atoms, 2 k-points) on 4 vCPUs (AMD EPYC), summing to 5.4 min.", "r²SCAN DFPT permittivity and Born charges with their ground state (10 atoms, 36 k-points, further k-points of its own for the field's response): 85 s on 4 vCPUs (AMD EPYC).", "phono3py and FourPhonon, phonon Boltzmann transport with three-phonon scattering and randomly sampled four-phonon processes, after a fit of force constants to given forces (10 atoms, 891 three-phonon q-points): 2.6 min on 16 vCPUs (AMD EPYC).", "Together these used 4.6 vCPU-hours."]}}